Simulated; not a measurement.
{"formula": "MgMn6SiO12", "space_group": "I4_1/acd", "property": "electric field gradients and quadrupole couplings", "method": {"name": "r²SCAN+U (U = 1.7 eV on Mn)", "program": "dft", "known_error": "In our tests on 74 crystals, none a known magnet or with a U, 83 quadrupole couplings lay typically 10% from the measured ones, but small ones can be far off, and in four salts with nearly degenerate d orbitals Fe's Mössbauer splittings were mostly 1.6 to 3 times too large."}, "notes": ["The gradients are for atoms at rest. Vzz is the tensor's principal value of largest size. A coupling is the size of eQVzz/h, for the isotope's tabulated quadrupole moment Q (Stone, IAEA, INDC(NDS)-0833, 2021). A site's number counts its element's sites in the structure's order.", "The gradients are those of the magnetic state, whose order, uneven filling of the orbitals or slight distortion can give a site a gradient or an asymmetry that the structure's symmetry forbids. Where it makes a site's atoms differ, the largest is given. An NQR line leaves out the hyperfine field of that order, which would split it.", "The remaining notes are on the crystal's structure and ground state.", "In our tests on oxides, the gap in r²SCAN with a U missed measured ones by 0.5 eV on average, and was about as often too wide as too narrow.", "r²SCAN+U can choose the wrong magnetic order, or give one to a crystal that really has none."], "caution": "The crystal's structure or ground state is in some doubt; see the notes after the results.", "structure": {"origin_choice": 2, "cell": {"a": 9.42, "c": 18.68}, "sites": [["Mg", "8b", 0, 0.25, 0.125], ["Mn", "16c", 0, 0, 0], ["Mn", "16e", 0.0353, 0, 0.25], ["Mn", "16f", 0.2301, 0.4801, 0.125], ["Si", "8a", 0, 0.25, 0.375], ["O", "32g", 0.0803, 0.1352, 0.9249], ["O", "32g", 0.1031, 0.1058, 0.6954], ["O", "32g", 0.1447, 0.0726, 0.0574]], "relaxed_in": "r²SCAN+U (U = 1.7 eV on Mn)", "starting_structure": "a guess, made by putting other elements into another crystal's structure, and relaxing or resizing it with learned potentials"}, "values": {"sites": {"Mg": {"Vzz_1e21_V_per_m2": 2.41, "asymmetry": 0.56, "isotope": "25Mg", "quadrupole_coupling_size_MHz": 11.6, "highest_NQR_line_MHz": 3.3}, "Mn1": {"Vzz_1e21_V_per_m2": 1.82, "asymmetry": 0.41, "Vzz_axis": "at 43° to its shortest bond (to O)", "isotope": "55Mn", "quadrupole_coupling_size_MHz": 14.5, "highest_NQR_line_MHz": 4.22}, "Mn2": {"Vzz_1e21_V_per_m2": -1.45, "asymmetry": 0.48, "Vzz_axis": "at 43° to its shortest bond (to O)", "isotope": "55Mn", "quadrupole_coupling_size_MHz": 11.6, "highest_NQR_line_MHz": 3.33}, "Mn3": {"Vzz_1e21_V_per_m2": 2.31, "asymmetry": 0.23, "Vzz_axis": "at 61° to its shortest bond (to O)", "isotope": "55Mn", "quadrupole_coupling_size_MHz": 18.4, "highest_NQR_line_MHz": 5.47}, "Si": {"Vzz_1e21_V_per_m2": -0.166, "asymmetry": 0.0}, "O1": {"Vzz_1e21_V_per_m2": 3.72, "asymmetry": 0.38, "isotope": "17O", "quadrupole_coupling_size_MHz": 2.31, "highest_NQR_line_MHz": 0.674}, "O2": {"Vzz_1e21_V_per_m2": -6.39, "asymmetry": 0.52, "isotope": "17O", "quadrupole_coupling_size_MHz": 3.95, "highest_NQR_line_MHz": 1.13}, "O3": {"Vzz_1e21_V_per_m2": -7.06, "asymmetry": 0.22, "isotope": "17O", "quadrupole_coupling_size_MHz": 4.37, "highest_NQR_line_MHz": 1.3}}}, "ground_state": {"method": "r²SCAN+U", "program": "dft", "energy_above_hull_meV_per_atom": 0, "magnetic_order": "ferromagnetic"}, "notes_on_the_results": {"notes": ["By Löwdin's projections, Mn1's d orbitals hold 5.01 electrons, and dxy + dx²−y² − (dxz + dyz)/2 − dz² is +0.14, with z along the axis of Vzz; Mn2's d orbitals hold 5.01 electrons, and dxy + dx²−y² − (dxz + dyz)/2 − dz² is +0.15, with z along the axis of Vzz; Mn3's d orbitals hold 5.01 electrons, and dxy + dx²−y² − (dxz + dyz)/2 − dz² is −0.02, with z along the axis of Vzz. These counts move charge from anions to cations, so they compare only between sites with like neighbours, and to about 0.03 electron. A positive imbalance makes Vzz more positive, but uneven p orbitals, which aren't counted, often outweigh it.", "The remaining notes are on the crystal's structure and ground state.", "The gap depends on the magnetic order: on the k-points of the final runs in r²SCAN+U, an order with opposed spins at +18.6 meV per Mn has a gap about 0.4 eV wider than the given order's.", "The electrons with a U may settle in several states, and this is the lowest that a search found in this cell."]}, "run_times": {"this_property": ["r²SCAN+U single point with electric field gradients (80 atoms, 64 k-points, spin-polarised): 5.0 min on 16 vCPUs (Intel Xeon).", "r²SCAN+U single point (80 atoms, 64 k-points, spin-polarised): 2.0 min on 16 vCPUs (AMD EPYC).", "Together these used 1.9 vCPU-hours."]}}